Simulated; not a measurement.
{"formula": "KY2CuBr8", "space_group": "P-1", "property": "band gap", "method": {"name": "HSE06, without phonons or spin–orbit coupling, but for the values that name the coupling", "program": "dft", "known_error": "In our tests on 80 compounds of Cu or Ag, HSE06 missed the measured gap by 0.35 eV on average, and was usually too narrow."}, "notes": ["The remaining notes are on the crystal's structure and ground state.", "r²SCAN binds monovalent Cu in halides too weakly against divalent Cu and the metal, by 0.3 to 0.5 eV for each Cu atom in our tests against measurement. So it makes the real CuCl, CuBr and CuI unstable, and halides with less Cu too stable."], "values": {"band_gap_eV": 3.43, "gap_type": "direct", "valence_top_at": "Γ", "conduction_bottom_at": "Γ", "least_direct_gap_eV": 3.43, "band_gap_with_spin_orbit_eV": 3.41}, "structure": {"cell": {"a": 6.742, "b": 7.758, "c": 8.341, "alpha": 83.6, "beta": 89.42, "gamma": 65.46}, "sites": [["K", "1a", 0, 0, 0], ["Y", "2i", 0.0203, 0.4813, 0.2593], ["Cu", "1b", 0, 0, 0.5], ["Br", "2i", 0.1979, 0.7667, 0.7024], ["Br", "2i", 0.261, 0.2775, 1.0059], ["Br", "2i", 0.2638, 0.2617, 0.5407], ["Br", "2i", 0.2749, 0.671, 0.2554]], "relaxed_in": "r²SCAN+rVV10", "starting_structure": "a calculated one from the Alexandria database"}, "ground_state": {"method": "r²SCAN+rVV10", "program": "dft", "energy_above_hull_meV_per_atom": 80, "band_gap_eV": 2.18, "magnetic_order": "none"}, "notes_on_the_results": {"notes": ["The gap with spin–orbit coupling is HSE06's, less the 0.02 eV that the coupling takes from the gap in r²SCAN on this structure."]}, "run_times": {"this_property": ["HSE06 single point with band energies (12 atoms, 36 k-points, bands at 7 k-points): 29 s on 32 vCPUs (Intel Xeon).", "r²SCAN single point (12 atoms, 36 k-points): 24 s on 4 vCPUs (Intel Xeon).", "r²SCAN single point (12 atoms, 120 k-points): 15 s on 16 vCPUs (Intel Xeon).", "r²SCAN single point with band energies, 2 runs (12 atoms, 36 k-points): 10 s (bands at 38 k-points) and 12 s (bands at 104 k-points) on 16 vCPUs (Intel Xeon).", "r²SCAN+SOC single point with band energies (12 atoms, 36 k-points, with a search for the band edges over many further k-points): 11 s on 16 vCPUs (AMD EPYC).", "Together these used 30 vCPU-minutes.", "Of these, the runs added for a study of the band edges with spin–orbit coupling (methods run: r²SCAN, r²SCAN+SOC) used 14 vCPU-minutes.", "A calculation may also rest on runs that weren't added for it."]}}